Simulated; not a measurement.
{"formula": "Sr2TeSe", "space_group": "R3m", "property": "Bader charges", "method": {"name": "r²SCAN+rVV10, with Bader's analysis of the density", "program": "our DFT code", "known_error": "In our tests on over 100 crystals, our DFT code's and VASP's mean charges of an element differed by 0.01 e in the median, and by about 0.3 e at most, in perchlorates, where our DFT code's match a calculation with all the electrons."}, "notes": ["A Bader charge is not an oxidation state: in a salt it's usually smaller, and in an alloy it also counts how the atoms share the space.", "Our own script averages the atoms' charges, and gives any maximum of the density on a bond between two like atoms of a non-metal or metalloid to those atoms.", "The values leave out spin–orbit coupling.", "The remaining notes are on the crystal's structure and ground state.", "The gap in r²SCAN+rVV10 is typically 20 to 30% too narrow, by our tests.", "With spin–orbit coupling a gap in r²SCAN+rVV10 is usually too narrow, so it needn't be nearer the real one than the gap without."], "caution": "The crystal's structure or ground state is in some doubt; see the notes after the results.", "values": {"mean_charges_e": {"Sr": 1.49, "Te": -1.45, "Se": -1.52}, "mean_basin_volumes_Å3": {"Sr": 20.6, "Te": 51.1, "Se": 43.2}}, "structure": {"cell": {"a": 4.475, "c": 23.44}, "sites": [["Sr", "3a", 0, 0, 0], ["Sr", "3a", 0, 0, 0.1783], ["Te", "3a", 0, 0, 0.4212], ["Se", "3a", 0, 0, 0.5907]], "relaxed_in": "r²SCAN+rVV10", "starting_structure": "a calculated one from the Alexandria database"}, "ground_state": {"method": "r²SCAN+rVV10", "program": "our DFT code", "energy_above_hull_meV_per_atom": 97, "magnetic_order": "none"}, "notes_on_the_results": {"notes": ["The remaining notes are on the crystal's structure and ground state.", "Another structure of this formula, one from Alexandria in space group R-3m, lies 80 meV per atom below the crystal."]}, "run_times": {"this_property": ["Our DFT code, r²SCAN+rVV10 single point with Bader charges (4 atoms, 338 k-points): 26 s on 4 vCPUs (Intel Xeon)."]}}